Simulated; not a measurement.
{"material": "amorphous SiO₂/largely crystalline HfO₂ with an oxide layer of 75% Ti and 25% Pr", "family": "dipole layers between amorphous silica and largely crystalline hafnia", "design": {"dopant": "Ti", "codopant": "Pr", "share": 25}, "added_cations_1e14_per_cm2": {"Pr": 1.81, "Ti": 5.44}, "method": "Learned potentials made this structure. NEP89 quenched the two films, and PET-MAD relaxed them, and then, with every mass set to 25 u, melted the middle of the stack at 5000 K, held it at 3200 K for 4.5 ps, cooled it to 1400 K in 9 ps and then to 100 K, and relaxed it. r²SCAN in our DFT code at 500 eV (PAW, Γ point, dipole correction) then relaxed it for up to 12 steps, towards 0.12 eV/Å. Atoms tagged 0 stayed where the potentials put them, and those tagged 2 moved as one body. The undoped stacks' and crystalline oxides' values were calculated beforehand in our DFT code, with the same PAW files. A threshold shift is the vacuum step of a blank, which is the same stack with a layer of HfO₂, less this stack's. The learned potential is poor for open 4f shells, so it melted La in place of Pr, and only the DFT relaxation tells the two apart. There Pr is trivalent, with its 4f electrons held in the core, so their levels are left out of the gap.", "check_against_measurements": "This method missed its check: for six elements, differences between mean shifts were 0.32 V off, where 0.25 was allowed and predicting no change gives 0.44. That supports a large change's direction, and not its size. The other quantities are unchecked. No measured shift was compared for Pr. Measured with Ti alone, in other stacks: about +0.25 V for 1 nm of its oxide (Maeng et al., Applied Physics Letters 96, 082905, 2010).", "limits": "There is no silicon channel, gate metal or fixed charge, and the layer was put at the interface by hand. The potentials have no explicit long-range electrostatics. PET-MAD's energies favour large dipoles more than r²SCAN's do, so it probably exaggerates differences between layers. The slab's free faces can set its gap. The melt's height is fixed by an assumed volume for each oxide, which the added thickness mostly repeats.", "note": "This is one small glass. Its step scatters from glass to glass by 0.6 to 1.2 V, depending on the layer, so only the mean of many is a prediction. A state's shares are as our DFT code divides it among the atoms, and another division would give other shares.", "caution": "Some of these results are doubtful; see the notes after them.", "zero_of_the_shifts": "The blank only adds HfO₂ to HfO₂, which should shift nothing, yet its vacuum step lies 0.26 ± 0.05 V from that of the stack with no layer, for an unknown cause. So the zero of these shifts is unsure by about that much, and those from the blank were mostly more negative than the measured ones. This layer's mean shift is negative from the blank and positive from the stack with no layer, so the calculation doesn't show which way it moves a threshold.", "threshold_shift_of_all_cells_V": {"mean": -0.144, "standard_error": 0.068, "cells": 127, "mean_from_the_stack_with_no_layer": 0.122}, "r2SCAN": {"vacuum_step_hafnia_less_silica_eV": -2.099, "slab_gap_eV": 2.573, "highest_filled_state_shares": {"Si": 0.04, "O": 0.95, "Hf": 0.0, "Ti": 0.0, "Pr": 0.01}, "lowest_empty_state_shares": {"Si": 0.0, "O": 0.23, "Hf": 0.09, "Ti": 0.68, "Pr": 0.0}, "threshold_shift_V": -0.043, "largest_force_left_eV_per_angstrom": 0.091, "dopants": {"Pr": {"effective_coordination_number": 5.67, "oxygen_bond_angstrom": 2.409, "share_of_its_oxygens_on_Si": 0.73, "share_of_its_oxygens_on_Hf": 0.18}, "Ti": {"effective_coordination_number": 4.79, "oxygen_bond_angstrom": 1.89, "share_of_its_oxygens_on_Si": 0.33, "share_of_its_oxygens_on_Hf": 0.59}}, "Si_O_Si_bridges": 39, "oxygens_on_one_Si": 18, "O_O_bonds": 0}, "structure_from_the_learned_potentials": {"cell_angstrom": [10.5, 10.5, 29.0], "elements": "Si Si O O O Si O Si Si O O Si O O Si O O O O O O Si O O Si Si Si Si O O O Si O O O O Si O Si O O O O O Si O O O Si O O Si O Si O O Si O O O Si O Si O O O O O Si O Si O Hf O Hf O O O O O O O O O Hf Hf Hf Hf O O O O O O O Hf Hf Hf O O O O O Hf Hf O O O O Hf O Hf O O O Hf O Hf Hf O Hf O O Hf O O O O Hf Hf Hf O Hf O O O O O Hf O Hf O O O Ti Ti O Ti O Pr O O Ti O Pr Ti O O O O O O O O O Ti O", "tags": "11010011101110000100101101000010011000100000001101111100010111110011101111111111112121212122211211222122222122221212212212121221212111212111122211111111111111111111111", "positions_angstrom": [[2.076, 6.43, 14.228], [5.721, 7.545, 9.434], [6.332, 1.3, 5.146], [1.209, 3.642, 11.413], [5.314, 8.679, 8.353], [4.929, 1.329, 6.0], [7.982, 6.491, 18.643], [7.59, 3.373, 10.415], [3.406, 0.801, 10.938], [9.841, 3.925, 6.873], [6.203, 4.176, 10.762], [8.751, 3.148, 13.268], [0.218, 1.267, 10.882], [1.359, 10.039, 5.393], [8.41, 9.022, 7.34], [3.289, 8.158, 5.573], [5.456, 6.79, 6.369], [1.844, 5.801, 12.722], [3.045, 9.826, 7.586], [9.927, 9.384, 6.911], [4.43, 6.64, 9.92], [8.284, 3.799, 7.335], [2.244, 10.172, 11.389], [10.439, 9.155, 10.657], [10.483, 0.13, 6.038], [6.005, 3.523, 14.685], [7.74, 1.018, 5.92], [6.879, 6.454, 7.064], [4.402, 2.863, 6.08], [0.426, 1.409, 6.908], [8.474, 7.232, 10.811], [3.821, 6.833, 6.352], [3.861, 0.31, 5.309], [5.261, 4.036, 13.374], [7.954, 4.147, 18.077], [8.003, 7.577, 6.735], [0.567, 2.962, 7.299], [3.082, 6.84, 7.83], [1.122, 2.466, 10.314], [7.867, 2.301, 6.907], [8.279, 9.181, 8.932], [9.19, 0.723, 5.167], [6.716, 6.516, 8.683], [3.444, 5.372, 5.726], [4.472, 10.071, 8.359], [1.948, 3.514, 6.725], [0.62, 6.802, 14.803], [4.265, 10.388, 9.901], [2.856, 9.693, 5.955], [9.723, 5.326, 20.396], [7.325, 1.809, 10.476], [3.376, 5.792, 9.008], [8.373, 7.277, 13.615], [5.319, 4.794, 11.949], [8.104, 3.951, 8.926], [0.556, 2.949, 8.917], [3.469, 4.04, 6.675], [8.106, 9.469, 11.687], [7.447, 10.14, 6.702], [8.624, 5.905, 16.068], [8.803, 5.463, 17.563], [2.923, 5.537, 15.321], [2.209, 4.896, 11.456], [4.803, 5.1, 18.46], [3.98, 4.497, 8.18], [5.157, 0.792, 7.533], [2.085, 5.601, 9.967], [8.538, 3.758, 11.761], [0.6, 10.338, 11.558], [7.414, 4.981, 6.639], [8.858, 8.772, 10.431], [6.021, 8.349, 10.765], [7.864, 4.876, 20.063], [10.234, 3.294, 13.918], [7.798, 1.547, 19.591], [9.983, 0.931, 15.947], [8.686, 1.521, 13.322], [2.012, 5.463, 19.646], [5.697, 4.396, 16.072], [5.343, 2.101, 15.033], [2.166, 0.243, 16.91], [0.709, 8.083, 18.011], [2.407, 9.555, 23.845], [9.188, 8.763, 16.006], [2.405, 2.871, 22.32], [8.221, 10.388, 16.483], [5.905, 8.12, 22.326], [7.498, 8.387, 19.445], [4.155, 6.716, 21.84], [3.725, 2.533, 17.226], [9.407, 9.551, 23.85], [7.655, 9.238, 22.033], [2.405, 1.495, 23.792], [9.378, 8.178, 20.206], [4.926, 1.698, 19.148], [4.157, 0.205, 23.417], [0.46, 6.966, 19.605], [0.634, 3.925, 19.594], [2.406, 6.745, 23.795], [0.656, 9.238, 22.03], [0.658, 6.717, 21.839], [5.765, 7.626, 20.104], [0.655, 3.988, 22.027], [5.906, 2.872, 22.32], [7.657, 0.204, 23.418], [2.403, 4.303, 23.846], [7.654, 6.718, 21.839], [1.331, 0.129, 19.136], [4.154, 1.467, 21.836], [7.656, 5.455, 23.419], [0.658, 1.466, 21.834], [9.406, 2.87, 22.32], [9.272, 2.909, 20.171], [5.907, 4.299, 23.849], [6.813, 10.322, 19.866], [4.155, 5.455, 23.421], [7.657, 1.466, 21.835], [4.436, 6.044, 16.449], [0.656, 5.454, 23.418], [9.406, 6.742, 23.793], [2.922, 1.525, 18.888], [4.156, 3.989, 22.032], [2.358, 7.943, 20.099], [9.406, 8.12, 22.324], [2.316, 2.889, 20.195], [4.159, 9.241, 22.029], [9.406, 1.49, 23.788], [6.532, 3.269, 19.958], [2.407, 8.121, 22.323], [3.863, 6.491, 19.7], [0.657, 0.205, 23.416], [6.871, 1.508, 17.69], [2.398, 9.042, 18.139], [4.389, 1.08, 12.123], [5.905, 9.549, 23.854], [3.871, 10.07, 19.145], [9.406, 4.301, 23.847], [5.459, 7.488, 15.728], [3.57, 1.158, 15.488], [7.003, 9.192, 17.693], [5.574, 3.215, 17.918], [5.907, 1.489, 23.787], [7.656, 3.989, 22.03], [5.903, 6.74, 23.795], [5.486, 9.212, 15.041], [7.254, 7.601, 12.202], [3.781, 4.567, 11.483], [5.497, 0.003, 18.372], [4.79, 10.255, 16.7], [6.726, 0.647, 12.361], [3.626, 7.362, 17.868], [0.324, 10.445, 13.133], [0.148, 1.474, 14.221], [6.953, 10.35, 15.029], [3.965, 8.431, 12.179], [0.375, 0.879, 17.703], [5.986, 8.786, 13.251], [4.032, 10.068, 14.342], [5.836, 6.289, 12.3], [3.0, 7.707, 13.985], [0.9, 2.539, 18.088], [9.172, 0.534, 18.421], [2.657, 1.957, 10.113], [1.905, 1.735, 14.586], [10.366, 5.354, 18.066], [9.39, 7.245, 15.066], [7.584, 3.628, 14.337]]}, "structure_after_r2SCAN": {"cell_angstrom": [10.5, 10.5, 29.0], "elements": "Si Si O O O Si O Si Si O O Si O O Si O O O O O O Si O O Si Si Si Si O O O Si O O O O Si O Si O O O O O Si O O O Si O O Si O Si O O Si O O O Si O Si O O O O O Si O Si O Hf O Hf O O O O O O O O O Hf Hf Hf Hf O O O O O O O Hf Hf Hf O O O O O Hf Hf O O O O Hf O Hf O O O Hf O Hf Hf O Hf O O Hf O O O O Hf Hf Hf O Hf O O O O O Hf O Hf O O O Ti Ti O Ti O Pr O O Ti O Pr Ti O O O O O O O O O Ti O", "tags": "11010011101110000100101101000010011000100000001101111100010111110011101111111111112121212122211211222122222122221212212212121221212111212111122211111111111111111111111", "positions_angstrom": [[2.21, 6.326, 14.222], [5.728, 7.552, 9.426], [6.332, 1.3, 5.146], [1.336, 3.536, 11.407], [5.314, 8.679, 8.353], [4.929, 1.329, 6.0], [8.254, 6.322, 18.591], [7.683, 3.417, 10.444], [3.462, 0.761, 10.925], [9.841, 3.925, 6.873], [6.432, 4.354, 10.939], [8.948, 3.081, 13.15], [0.288, 1.205, 10.848], [1.359, 10.039, 5.393], [8.41, 9.022, 7.34], [3.289, 8.158, 5.573], [5.456, 6.79, 6.369], [1.971, 5.594, 12.784], [3.045, 9.826, 7.586], [9.927, 9.384, 6.911], [4.436, 6.663, 9.928], [8.284, 3.799, 7.335], [2.311, 10.105, 11.336], [10.489, 9.109, 10.598], [10.483, 0.13, 6.038], [6.156, 3.47, 14.58], [7.74, 1.018, 5.92], [6.879, 6.454, 7.064], [4.402, 2.863, 6.08], [0.426, 1.409, 6.908], [8.526, 7.217, 10.792], [3.821, 6.833, 6.352], [3.861, 0.31, 5.309], [5.289, 4.242, 13.491], [8.189, 3.974, 18.052], [8.003, 7.577, 6.735], [0.567, 2.962, 7.299], [3.082, 6.84, 7.83], [1.181, 2.412, 10.27], [7.867, 2.301, 6.907], [8.279, 9.181, 8.932], [9.19, 0.723, 5.167], [6.716, 6.516, 8.683], [3.444, 5.372, 5.726], [4.472, 10.071, 8.359], [1.948, 3.514, 6.725], [0.732, 6.645, 14.789], [4.347, 10.372, 9.91], [2.856, 9.693, 5.955], [9.977, 5.108, 20.332], [7.26, 1.892, 10.577], [3.394, 5.799, 9.01], [8.437, 7.152, 13.579], [5.376, 4.895, 12.005], [8.104, 3.951, 8.926], [0.556, 2.949, 8.917], [3.469, 4.04, 6.675], [8.182, 9.446, 11.68], [7.447, 10.14, 6.702], [8.798, 5.71, 16.018], [9.045, 5.28, 17.509], [3.092, 5.5, 15.351], [2.323, 4.798, 11.453], [5.078, 4.928, 18.44], [3.98, 4.497, 8.18], [5.157, 0.792, 7.533], [2.135, 5.559, 10.004], [8.822, 3.705, 11.649], [0.671, 10.269, 11.503], [7.414, 4.981, 6.639], [8.9, 8.756, 10.399], [6.099, 8.357, 10.739], [8.114, 4.728, 20.036], [10.388, 3.215, 13.898], [8.106, 1.354, 19.532], [10.186, 0.8, 15.887], [8.863, 1.462, 13.232], [2.282, 5.267, 19.565], [5.938, 4.207, 16.053], [5.531, 1.997, 14.734], [2.427, 0.097, 16.836], [0.986, 7.865, 17.926], [2.685, 9.313, 23.779], [9.384, 8.591, 15.973], [2.683, 2.629, 22.254], [8.455, 10.232, 16.43], [6.183, 7.878, 22.259], [7.771, 8.226, 19.383], [4.434, 6.474, 21.773], [4.016, 2.376, 17.113], [9.685, 9.309, 23.784], [7.933, 8.996, 21.967], [2.683, 1.253, 23.726], [9.652, 7.966, 20.146], [5.16, 1.549, 19.083], [4.436, -0.036, 23.351], [0.727, 6.762, 19.519], [0.912, 3.717, 19.524], [2.684, 6.503, 23.729], [0.934, 8.996, 21.964], [0.936, 6.475, 21.772], [6.065, 7.418, 20.054], [0.933, 3.746, 21.961], [6.184, 2.63, 22.254], [7.935, -0.038, 23.352], [2.681, 4.061, 23.78], [7.932, 6.476, 21.773], [1.575, -0.058, 19.042], [4.432, 1.225, 21.77], [7.934, 5.213, 23.352], [0.936, 1.224, 21.768], [9.684, 2.629, 22.253], [9.589, 2.671, 20.115], [6.185, 4.058, 23.783], [7.075, 10.152, 19.807], [4.433, 5.213, 23.354], [7.935, 1.225, 21.769], [4.68, 5.897, 16.386], [0.934, 5.212, 23.351], [9.684, 6.5, 23.726], [3.18, 1.348, 18.759], [4.434, 3.747, 21.966], [2.612, 7.757, 20.032], [9.684, 7.879, 22.258], [2.573, 2.666, 20.122], [4.437, 8.999, 21.962], [9.684, 1.249, 23.722], [6.82, 3.068, 19.921], [2.685, 7.879, 22.256], [4.125, 6.309, 19.626], [0.935, -0.036, 23.35], [7.152, 1.36, 17.654], [2.638, 8.871, 18.074], [4.404, 0.983, 12.163], [6.183, 9.307, 23.788], [4.12, 9.91, 19.068], [9.684, 4.059, 23.781], [5.639, 7.356, 15.616], [3.769, 1.085, 15.37], [7.229, 9.024, 17.638], [5.869, 3.068, 17.895], [6.185, 1.247, 23.721], [7.934, 3.747, 21.964], [6.181, 6.498, 23.729], [5.708, 9.118, 15.025], [7.325, 7.598, 12.172], [3.908, 4.492, 11.433], [5.754, -0.142, 18.32], [5.074, 10.203, 16.641], [6.808, 0.636, 12.432], [3.916, 7.207, 17.814], [0.433, 10.348, 13.091], [0.301, 1.389, 14.158], [7.185, 10.268, 14.995], [4.088, 8.504, 12.194], [0.633, 0.717, 17.602], [6.146, 8.831, 13.221], [4.2, 9.922, 14.359], [5.748, 6.436, 12.329], [3.028, 7.644, 13.91], [1.182, 2.368, 17.992], [9.445, 0.323, 18.354], [2.712, 1.886, 10.054], [2.07, 1.626, 14.532], [10.61, 5.155, 18.001], [9.504, 7.082, 15.001], [7.697, 3.568, 14.114]]}, "notes_on_the_results": {"known_limit": "Where our DFT code holds a lanthanide's 4f shell in the core, it uses pslibrary's PAW files with an added f projector. That projector was set by agreement with VASP, so a repeat in VASP isn't wholly independent. "}, "run_times": ["melt and quench of 2 cells with the learned potential PET-MAD, 64 runs (167 atoms): 2,218 to 6,392 s each on 4 vCPUs (AMD EPYC, Intel Xeon).", "r²SCAN relaxation in our DFT code, 128 runs (167 atoms): 130 to 1,013 s each on 16 vCPUs (AMD EPYC, Intel Xeon).", "HSE06 single point in our DFT code, 4 runs (167 atoms): 500 to 757 s each on 16 vCPUs (AMD EPYC)."]}